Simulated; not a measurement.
{"series": "Exchange of hydroxide, oxide or water for HF, to give Mo(VI) with 2 × fluoride, at a net charge of q", "what_changes": "the net charge q, by protons", "about": "These values are gathered from the members' own records, and the series may have further members that aren't given here. A pair of members is compared in the methods that have both. The methods disagree on it if two put it in opposite orders, each by more than any stated margin, and it's otherwise too close to tell if one is within that margin. Signs are counted likewise. A percentage is null where the mean size is within the margin. Agreement between methods doesn't show that they're right.", "quantities": [{"quantity": "log₁₀ K of exchange, with 12 outer waters", "methods_and_checks": ["Single points in def2-TZVPD and SMD water, with any CCSD(T) in a local approximation (DLPNO) and near its basis limit, on B3LYP-D4's structures and vibrations of the lowest forms that a learned potential proposed, at 25 °C. Any CCSD(T) has ωB97M-V's outer waters. All methods share their arrangements, which scatter by about 6 kJ/mol a solute, so small differences between members may be chance. We found too few measured constants of this sort to check it. As a rough guide, this is the check of our binding constants. Against 553 binding constants that were measured, or follow from measured constants, ωB97M-V's values with 12 outer waters were 2.5 powers of ten off on average (50% of their mean size), with a mean error of +1.8.", {"for": ["q = 0"], "about": "The local approximation can err more for a metal's oxo ions than for other species. On seven such reactions it was within 0.04 eV of canonical CCSD(T) for four, and off by 1.0, 2.2 and 2.3 powers of ten for the rest, the last being for HMnO₄'s pKa with no outer waters, which it puts at −2.0 against the canonical −4.3 (about 50% off)."}], "members": [{"member": "q = 0", "note": "[MoO₂F(OH)(H₂O)₂] + HF ⇌ [MoO₂F₂(H₂O)₂] + H₂O.", "ωB97M-V": 2.3, "PBE0-D3(BJ)": 0.5, "r²SCAN-D4": 0.8, "CCSD(T)": 2.2}, {"member": "q = −1", "note": "[MoO₃F(H₂O)₂]⁻ + HF ⇌ [MoO₂F₂(OH)(H₂O)]⁻ + H₂O.", "ωB97M-V": 1.4, "PBE0-D3(BJ)": -0.4, "r²SCAN-D4": -1.2}, {"member": "q = −2", "note": "[MoO₃F(OH)(H₂O)]²⁻ + HF ⇌ [MoO₃F₂(H₂O)]²⁻ + H₂O.", "ωB97M-V": 7.5, "PBE0-D3(BJ)": 6.3, "r²SCAN-D4": 6.3}], "agreement": {"margin": 0.5, "all methods": {"on_each_member's_sign": {"agree": 1, "disagree": 1, "too_close_to_tell": 1}, "on_each_pair's_order": {"agree": 3, "disagree": 0}}, "PBE0-D3(BJ) against ωB97M-V": {"on_each_member's_sign": {"agree": 1, "disagree": 0, "too_close_to_tell": 2}, "on_each_pair's_order": {"agree": 3, "disagree": 0}, "mean_difference": -1.6, "mean_absolute_difference_as_percent_of_the_mean_size": 42.9, "mean_absolute_difference_in_changes_between_members_as_percent_of_their_mean_size": 9.8}, "r²SCAN-D4 against ωB97M-V": {"on_each_member's_sign": {"agree": 2, "disagree": 1}, "on_each_pair's_order": {"agree": 3, "disagree": 0}, "mean_difference": -1.77, "mean_absolute_difference_as_percent_of_the_mean_size": 47.3, "mean_absolute_difference_in_changes_between_members_as_percent_of_their_mean_size": 23.0}}}, {"quantity": "log₁₀ K of exchange, with no outer waters", "methods_and_checks": ["Single points in def2-TZVPD and SMD water, with any CCSD(T) in a local approximation (DLPNO) and near its basis limit, on B3LYP-D4's structures and vibrations of the lowest forms that a learned potential proposed, at 25 °C. Each species' form was chosen by ωB97M-V, allowing for outer waters, and so needn't be its lowest without them, or in another method. We found too few measured constants of this sort to check it. As a rough guide, this is the check of our binding constants. Against 553 binding constants that were measured, or follow from measured constants, ωB97M-V's values with no outer waters were 9.3 powers of ten off on average (185% of their mean size), with a mean error of +9.3.", "The local approximation can err more for a metal's oxo ions than for other species. On seven such reactions it was within 0.04 eV of canonical CCSD(T) for four, and off by 1.0, 2.2 and 2.3 powers of ten for the rest, the last being for HMnO₄'s pKa with no outer waters, which it puts at −2.0 against the canonical −4.3 (about 50% off)."], "members": [{"member": "q = 0", "note": "[MoO₂F(OH)(H₂O)₂] + HF ⇌ [MoO₂F₂(H₂O)₂] + H₂O.", "ωB97M-V": 5.6, "PBE0-D3(BJ)": 5.0, "r²SCAN-D4": 5.7, "LC-ωPBE-D3(BJ)": 6.0, "CCSD(T)": 5.5}, {"member": "q = −1", "note": "[MoO₃F(H₂O)]⁻ + HF ⇌ [MoO₂F₂(OH)]⁻ + H₂O.", "ωB97M-V": 5.8, "PBE0-D3(BJ)": 5.1, "r²SCAN-D4": 6.0, "LC-ωPBE-D3(BJ)": 6.6}, {"member": "q = −2", "note": "[MoO₃F(OH)]²⁻ + HF ⇌ [MoO₃F₂(H₂O)]²⁻.", "ωB97M-V": 5.0, "PBE0-D3(BJ)": 3.8, "r²SCAN-D4": 5.7, "LC-ωPBE-D3(BJ)": 4.7, "CCSD(T)": 4.2}]}, {"quantity": "the product's shortest bond from the centre to that ligand, in Å", "methods_and_checks": ["B3LYP-D4 in C-PCM water, with no outer waters. Each species' form was chosen by ωB97M-V, allowing for outer waters, and so needn't be its lowest without them, or in another method."], "members": [{"member": "q = 0", "note": "In [MoO₂F₂(H₂O)₂].", "B3LYP-D4": 1.904}, {"member": "q = −1", "note": "In [MoO₂F₂(OH)]⁻.", "B3LYP-D4": 1.954}, {"member": "q = −2", "note": "In [MoO₃F₂(H₂O)]²⁻.", "B3LYP-D4": 2.066}]}]}